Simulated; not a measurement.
{"series": "abstraction by a radical, as the face changes (reaction: NH₂(g) + H* → NH₃(g); crystal: 4H-SiC; cover of the other sites: H)", "what_changes": "the face", "about": "These values are gathered from the members' own records, and the series may have further members that aren't given here. A pair of members is compared in the methods that have both. The methods disagree on it if two put it in opposite orders, each by more than any stated margin, and it's otherwise too close to tell if one is within that margin. Signs are counted likewise. A percentage is null where the mean size is within the margin. Agreement between methods doesn't show that they're right.", "quantities": [{"quantity": "the largest rise on the whole way from the reactants to the products, any desorption included, in eV", "methods_and_checks": ["Plane-wave PAW DFT on slabs in the DFT code, with no zero-point terms. A learned potential proposed the structures, r²SCAN+rVV10 converged them, and any other method is a single point on those. This sort of step missed our check against measurements. Against 3 measured activation energies for an H atom to take hydrogen from silicon or diamond, with zero-point terms added and the lowest of our mechanisms for each, r²SCAN+rVV10 was off by 0.15 eV on average (131% of their mean size), and too low in each. Most of that error is diamond's, as silicon has almost no barrier. RPBE has no dispersion term, so can put a state that dispersion binds, as it does a large adsorbed molecule, far too high. The methods' agreement is therefore also counted without it. A value “on a cluster” is a hybrid's on the slab, corrected to the named method on a cluster that is cut from it, and so isn't independent of that hybrid's."], "members": [{"member": "(000-1) with bilayer steps, at a surface Si atom at a step's edge", "note": "No saddle was found.", "r²SCAN+rVV10": 0.24, "CCSD(T) on a cluster": 0.24, "HSE06-D3(BJ)": 0.27, "rev-vdW-DF2": 0.24, "RPBE": 0.0, "ωB97M-V": 0.24}, {"member": "(0001) with bilayer steps, at a surface C atom at a step's edge", "r²SCAN+rVV10": 0.25, "CCSD(T) on a cluster": 0.51, "HSE06-D3(BJ)": 0.32, "rev-vdW-DF2": 0.24, "RPBE": 0.3, "ωB97M-V": 0.51}, {"member": "(11-20), at a surface Si atom", "note": "No saddle was found.", "r²SCAN+rVV10": 0.21, "CCSD(T) on a cluster": 0.22, "HSE06-D3(BJ)": 0.23, "rev-vdW-DF2": 0.21, "RPBE": 0.0, "ωB97M-V": 0.22}], "agreement": {"margin": 0.03, "all methods but CCSD(T) on a cluster and RPBE": {"on_each_member's_sign": {"agree": 3, "disagree": 0}, "on_each_pair's_order": {"agree": 0, "disagree": 0, "too_close_to_tell": 3}}, "all methods": {"on_each_member's_sign": {"agree": 1, "disagree": 0, "too_close_to_tell": 2}, "on_each_pair's_order": {"agree": 0, "disagree": 0, "too_close_to_tell": 3}}, "HSE06-D3(BJ) against r²SCAN+rVV10": {"on_each_member's_sign": {"agree": 3, "disagree": 0}, "on_each_pair's_order": {"agree": 1, "disagree": 0, "too_close_to_tell": 2}, "mean_difference": 0.04, "mean_absolute_difference_as_percent_of_the_mean_size": 17.1, "mean_absolute_difference_in_changes_between_members_as_percent_of_their_mean_size": null}, "rev-vdW-DF2 against r²SCAN+rVV10": {"on_each_member's_sign": {"agree": 3, "disagree": 0}, "on_each_pair's_order": {"agree": 0, "disagree": 0, "too_close_to_tell": 3}, "mean_difference": -0.00333, "mean_absolute_difference_as_percent_of_the_mean_size": 1.4, "mean_absolute_difference_in_changes_between_members_as_percent_of_their_mean_size": null}, "ωB97M-V against r²SCAN+rVV10": {"on_each_member's_sign": {"agree": 3, "disagree": 0}, "on_each_pair's_order": {"agree": 1, "disagree": 0, "too_close_to_tell": 2}, "mean_difference": 0.09, "mean_absolute_difference_as_percent_of_the_mean_size": 38.6, "mean_absolute_difference_in_changes_between_members_as_percent_of_their_mean_size": null}, "CCSD(T) on a cluster against r²SCAN+rVV10": {"on_each_member's_sign": {"agree": 3, "disagree": 0}, "on_each_pair's_order": {"agree": 1, "disagree": 0, "too_close_to_tell": 2}, "mean_difference": 0.09, "mean_absolute_difference_as_percent_of_the_mean_size": 38.6, "mean_absolute_difference_in_changes_between_members_as_percent_of_their_mean_size": null}, "RPBE against r²SCAN+rVV10": {"on_each_member's_sign": {"agree": 1, "disagree": 0, "too_close_to_tell": 2}, "on_each_pair's_order": {"agree": 1, "disagree": 0, "too_close_to_tell": 2}, "mean_difference": -0.133, "mean_absolute_difference_as_percent_of_the_mean_size": 71.4, "mean_absolute_difference_in_changes_between_members_as_percent_of_their_mean_size": null}}}, {"quantity": "the adsorption energy, in eV", "methods_and_checks": ["Plane-wave PAW DFT on slabs in the DFT code, with no zero-point terms. A learned potential proposed the structures, r²SCAN+rVV10 converged them, and any other method is a single point on those. This sort of step missed our check against measurements. Against 3 measured activation energies for an H atom to take hydrogen from silicon or diamond, with zero-point terms added and the lowest of our mechanisms for each, r²SCAN+rVV10 was off by 0.15 eV on average (131% of their mean size), and too low in each. Most of that error is diamond's, as silicon has almost no barrier. RPBE has no dispersion term, so can put a state that dispersion binds, as it does a large adsorbed molecule, far too high. The methods' agreement is therefore also counted without it. A value “on a cluster” is a hybrid's on the slab, corrected to the named method on a cluster that is cut from it, and so isn't independent of that hybrid's."], "members": [{"member": "(000-1) with bilayer steps, at a surface Si atom at a step's edge", "r²SCAN+rVV10": -0.22, "CCSD(T) on a cluster": -0.17, "HSE06-D3(BJ)": -0.22, "rev-vdW-DF2": -0.27, "RPBE": -0.01, "ωB97M-V": -0.19}, {"member": "(0001) with bilayer steps, at a surface C atom at a step's edge", "r²SCAN+rVV10": -0.22, "CCSD(T) on a cluster": -0.23, "HSE06-D3(BJ)": -0.22, "rev-vdW-DF2": -0.21, "RPBE": 0.0, "ωB97M-V": -0.24}, {"member": "(11-20), at a surface Si atom", "r²SCAN+rVV10": -0.21, "CCSD(T) on a cluster": -0.15, "HSE06-D3(BJ)": -0.2, "rev-vdW-DF2": -0.26, "RPBE": 0.0, "ωB97M-V": -0.17}], "agreement": {"margin": 0.03, "all methods but CCSD(T) on a cluster and RPBE": {"on_each_member's_sign": {"agree": 3, "disagree": 0}, "on_each_pair's_order": {"agree": 0, "disagree": 2, "too_close_to_tell": 1}}, "all methods": {"on_each_member's_sign": {"agree": 0, "disagree": 0, "too_close_to_tell": 3}, "on_each_pair's_order": {"agree": 0, "disagree": 2, "too_close_to_tell": 1}}, "HSE06-D3(BJ) against r²SCAN+rVV10": {"on_each_member's_sign": {"agree": 3, "disagree": 0}, "on_each_pair's_order": {"agree": 0, "disagree": 0, "too_close_to_tell": 3}, "mean_difference": 0.00333, "mean_absolute_difference_as_percent_of_the_mean_size": 1.5, "mean_absolute_difference_in_changes_between_members_as_percent_of_their_mean_size": null}, "rev-vdW-DF2 against r²SCAN+rVV10": {"on_each_member's_sign": {"agree": 3, "disagree": 0}, "on_each_pair's_order": {"agree": 0, "disagree": 0, "too_close_to_tell": 3}, "mean_difference": -0.03, "mean_absolute_difference_as_percent_of_the_mean_size": 16.9, "mean_absolute_difference_in_changes_between_members_as_percent_of_their_mean_size": null}, "ωB97M-V against r²SCAN+rVV10": {"on_each_member's_sign": {"agree": 3, "disagree": 0}, "on_each_pair's_order": {"agree": 0, "disagree": 0, "too_close_to_tell": 3}, "mean_difference": 0.0167, "mean_absolute_difference_as_percent_of_the_mean_size": 13.8, "mean_absolute_difference_in_changes_between_members_as_percent_of_their_mean_size": null}, "CCSD(T) on a cluster against r²SCAN+rVV10": {"on_each_member's_sign": {"agree": 3, "disagree": 0}, "on_each_pair's_order": {"agree": 0, "disagree": 0, "too_close_to_tell": 3}, "mean_difference": 0.0333, "mean_absolute_difference_as_percent_of_the_mean_size": 18.5, "mean_absolute_difference_in_changes_between_members_as_percent_of_their_mean_size": null}, "RPBE against r²SCAN+rVV10": {"on_each_member's_sign": {"agree": 0, "disagree": 0, "too_close_to_tell": 3}, "on_each_pair's_order": {"agree": 0, "disagree": 0, "too_close_to_tell": 3}, "mean_difference": 0.213, "mean_absolute_difference_as_percent_of_the_mean_size": 98.5, "mean_absolute_difference_in_changes_between_members_as_percent_of_their_mean_size": null}}}, {"quantity": "the reaction energy, in eV", "methods_and_checks": ["Plane-wave PAW DFT on slabs in the DFT code, with no zero-point terms. A learned potential proposed the structures, r²SCAN+rVV10 converged them, and any other method is a single point on those. This sort of step missed our check against measurements. Against 3 measured activation energies for an H atom to take hydrogen from silicon or diamond, with zero-point terms added and the lowest of our mechanisms for each, r²SCAN+rVV10 was off by 0.15 eV on average (131% of their mean size), and too low in each. Most of that error is diamond's, as silicon has almost no barrier. RPBE has no dispersion term, so can put a state that dispersion binds, as it does a large adsorbed molecule, far too high. The methods' agreement is therefore also counted without it. A value “on a cluster” is a hybrid's on the slab, corrected to the named method on a cluster that is cut from it, and so isn't independent of that hybrid's."], "members": [{"member": "(000-1) with bilayer steps, at a surface Si atom at a step's edge", "r²SCAN+rVV10": -0.92, "CCSD(T) on a cluster": -0.84, "HSE06-D3(BJ)": -0.93, "rev-vdW-DF2": -1.06, "RPBE": -1.08, "ωB97M-V": -0.82}, {"member": "(0001) with bilayer steps, at a surface C atom at a step's edge", "r²SCAN+rVV10": -0.4, "CCSD(T) on a cluster": -0.29, "HSE06-D3(BJ)": -0.37, "rev-vdW-DF2": -0.5, "RPBE": -0.51, "ωB97M-V": -0.31}, {"member": "(11-20), at a surface Si atom", "r²SCAN+rVV10": -0.91, "CCSD(T) on a cluster": -0.84, "HSE06-D3(BJ)": -0.92, "rev-vdW-DF2": -1.05, "RPBE": -1.06, "ωB97M-V": -0.82}], "agreement": {"margin": 0.03, "all methods but CCSD(T) on a cluster and RPBE": {"on_each_member's_sign": {"agree": 3, "disagree": 0}, "on_each_pair's_order": {"agree": 2, "disagree": 0, "too_close_to_tell": 1}}, "all methods": {"on_each_member's_sign": {"agree": 3, "disagree": 0}, "on_each_pair's_order": {"agree": 2, "disagree": 0, "too_close_to_tell": 1}}, "HSE06-D3(BJ) against r²SCAN+rVV10": {"on_each_member's_sign": {"agree": 3, "disagree": 0}, "on_each_pair's_order": {"agree": 2, "disagree": 0, "too_close_to_tell": 1}, "mean_difference": 0.00333, "mean_absolute_difference_as_percent_of_the_mean_size": 2.2, "mean_absolute_difference_in_changes_between_members_as_percent_of_their_mean_size": 7.7}, "rev-vdW-DF2 against r²SCAN+rVV10": {"on_each_member's_sign": {"agree": 3, "disagree": 0}, "on_each_pair's_order": {"agree": 2, "disagree": 0, "too_close_to_tell": 1}, "mean_difference": -0.127, "mean_absolute_difference_as_percent_of_the_mean_size": 17.0, "mean_absolute_difference_in_changes_between_members_as_percent_of_their_mean_size": 7.7}, "ωB97M-V against r²SCAN+rVV10": {"on_each_member's_sign": {"agree": 3, "disagree": 0}, "on_each_pair's_order": {"agree": 2, "disagree": 0, "too_close_to_tell": 1}, "mean_difference": 0.0933, "mean_absolute_difference_as_percent_of_the_mean_size": 12.6, "mean_absolute_difference_in_changes_between_members_as_percent_of_their_mean_size": 1.9}, "CCSD(T) on a cluster against r²SCAN+rVV10": {"on_each_member's_sign": {"agree": 3, "disagree": 0}, "on_each_pair's_order": {"agree": 2, "disagree": 0, "too_close_to_tell": 1}, "mean_difference": 0.0867, "mean_absolute_difference_as_percent_of_the_mean_size": 11.7, "mean_absolute_difference_in_changes_between_members_as_percent_of_their_mean_size": 7.7}, "RPBE against r²SCAN+rVV10": {"on_each_member's_sign": {"agree": 3, "disagree": 0}, "on_each_pair's_order": {"agree": 2, "disagree": 0, "too_close_to_tell": 1}, "mean_difference": -0.14, "mean_absolute_difference_as_percent_of_the_mean_size": 18.8, "mean_absolute_difference_in_changes_between_members_as_percent_of_their_mean_size": 9.6}}}]}